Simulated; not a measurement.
{"formula": "Y4Ag3Al", "space_group": "Pmm2", "property": "electric field gradients and quadrupole couplings", "method": {"name": "r²SCAN", "program": "dft", "known_error": "In our tests on 74 crystals, none a known magnet or with a U, 83 quadrupole couplings lay typically 10% from the measured ones, but small ones can be far off, and in four salts with nearly degenerate d orbitals Fe's Mössbauer splittings were mostly 1.6 to 3 times too large."}, "notes": ["The gradients are for atoms at rest. Vzz is the tensor's principal value of largest size. A coupling is the size of eQVzz/h, for the isotope's tabulated quadrupole moment Q (Stone, IAEA, INDC(NDS)-0833, 2021). A site's number counts its element's sites in the structure's order.", "The gradients are those of the magnetic state, whose order, uneven filling of the orbitals or slight distortion can give a site a gradient or an asymmetry that the structure's symmetry forbids. Where it makes a site's atoms differ, the largest is given. An NQR line leaves out the hyperfine field of that order, which would split it."], "caution": "The crystal's structure or ground state is in some doubt; see the notes after the results.", "structure": {"cell": {"a": 3.746, "b": 4.687, "c": 11.267}, "sites": [["Y", "1a", 0, 0, 0], ["Y", "1b", 0, 0.5, 0.2986], ["Y", "1c", 0.5, 0, 0.5067], ["Y", "1d", 0.5, 0.5, 0.7916], ["Ag", "1a", 0, 0, 0.725], ["Ag", "1b", 0, 0.5, 0.571], ["Ag", "1c", 0.5, 0, 0.2215], ["Al", "1d", 0.5, 0.5, 0.0743]], "relaxed_in": "r²SCAN", "starting_structure": "a calculated one from the Alexandria database"}, "values": {"sites": {"Y1": {"Vzz_1e21_V_per_m2": -3.31, "asymmetry": 0.06}, "Y2": {"Vzz_1e21_V_per_m2": -1.43, "asymmetry": 0.31}, "Y3": {"Vzz_1e21_V_per_m2": -2.15, "asymmetry": 0.44}, "Y4": {"Vzz_1e21_V_per_m2": 1.59, "asymmetry": 0.33}, "Ag1": {"Vzz_1e21_V_per_m2": 8.07, "asymmetry": 0.47}, "Ag2": {"Vzz_1e21_V_per_m2": 7.76, "asymmetry": 0.68}, "Ag3": {"Vzz_1e21_V_per_m2": 11.9, "asymmetry": 0.28}, "Al": {"Vzz_1e21_V_per_m2": 2.35, "asymmetry": 0.17, "Vzz_axis": "along a", "isotope": "27Al", "quadrupole_coupling_size_MHz": 8.33, "highest_NQR_line_MHz": 2.48}}}, "ground_state": {"method": "r²SCAN", "program": "dft", "energy_above_hull_meV_per_atom": 42, "magnetic_order": "ferromagnetic", "kind_of_order_is_decided_in_this_method": false}, "notes_on_the_results": {"notes": ["By Löwdin's projections, Al's p orbital along the axis of Vzz holds 0.77 electrons, and the two across it 0.99 each on average. These counts move charge from anions to cations, so they compare only between sites with like neighbours, and to about 0.03 electron. In our tests such counts followed large changes of a gradient, but not always those of about 10%.", "At Y1, Y2, Y3, Y4, Ag1, Ag2 and Ag3, a coarser mesh of k-points may change the gradient by up to a quarter, or by 0.04 × 10²¹ V/m² where it is small.", "The remaining notes are on the crystal's structure and ground state.", "Another structure of this formula, one from Alexandria in space group P4/mmm, lies 36 meV per atom below the crystal.", "The magnetic order is undecided, since the lowest states are too close to rank with confidence. DFT often gives a metal weak moments that the real one lacks, so this one's may not be real."]}, "run_times": {"this_property": ["r²SCAN single point with electric field gradients, 2 runs (8 atoms, spin-polarised): 86 s (960 k-points) and 4.7 min (2,080 k-points) on 16 vCPUs.", "r²SCAN single point (8 atoms, 480 k-points, spin-polarised): 77 s on 16 vCPUs (Intel Xeon).", "Together these used 2.0 vCPU-hours."]}}